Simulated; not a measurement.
{"formula": "In2TeSe4", "space_group": "I4/m", "property": "point defect", "of": {"defect": "F on Se's site"}, "method": {"name": "HSE06 supercell at one k-point, with the atoms held where r²SCAN+rVV10 left them after a search in PBEsol, and corrected for its size", "program": "VASP 6.6.1, with our DFT code for the band gap and the permittivities, and pydefect 0.10.1 for the correction", "known_error": "Twenty donors' levels were 0.13 eV from measured ones on average, but the eight deeper than 0.1 eV were 0.3 off and the worst 1.2."}, "notes": ["Charges from +1 to −1 were calculated, in a supercell of 56 atoms whose images lie 12.8 Å apart. There, at one mean-value k-point, away from Γ, VASP relaxed eleven defect structures with PBEsol, and then, with r²SCAN+rVV10, the best at each charge that the defect held. A relaxation stops, often at its first step in the second functional, once it is predicted to gain under 4 meV more in the first or 8 meV in the second, and that gain is counted. One that runs out of steps may have up to 50 meV left. The size correction (after Kumagai and Oba) uses a static permittivity of 10 to 23 by axis.", "VASP then ran HSE06 on four of the defect's structures and on the perfect cell, with the atoms held. Those are the states that were stable in r²SCAN or might become so, and the hybrid hasn't tested any other charge. The valence-band top is the perfect cell's highest level, moved by r²SCAN's step from its k-point to the true top, and the gap of 2.1 eV is HSE06's by our DFT code. These values leave out spin–orbit coupling, which hardly changes the ground state's gap.", "Only the nearest neighbours are listed, so longer bonds may be left out.", "The remaining notes are on the crystal's structure and ground state.", "The gap in r²SCAN+rVV10 is typically 20 to 30% too narrow, by our tests."], "values": {"host_band_gap_eV": 2.05, "stable_charges": [1, -1], "transition_levels": [{"charges": "+1/-1", "above_valence_band_eV": 1.33, "below_conduction_band_eV": 0.72}]}, "structure": {"cell": {"a": 7.566, "c": 6.965}, "sites": [["In", "4d", 0, 0.5, 0.25], ["Te", "2a", 0, 0, 0], ["Se", "8h", 0.1891, 0.3236, 0]], "relaxed_in": "r²SCAN+rVV10", "starting_structure": "a calculated one from the Alexandria database"}, "ground_state": {"method": "r²SCAN+rVV10", "program": "our DFT code", "energy_above_hull_meV_per_atom": 0, "magnetic_order": "none"}, "notes_on_the_results": {"notes": ["As the Fermi level rises through the gap, the defect's charge goes from +1 to −1. (+1/−1) lies 1.33 eV above the valence-band top and 0.72 eV below the conduction-band bottom. It takes more than one electron at once (negative U), and there the charge 0 lies 0.39 eV higher.", "Counting from the valence-band top, the study from r²SCAN+rVV10's energies, in the same gap, has (+1/−1) at 1.21 eV.", "At a charge of +1, it has 2 In at 2.19 Å and 1 Te at 3.02 Å, where Se had 2 In at 2.62 Å and 1 Te at 2.84 Å, and lies 0.9 Å off the site. At a charge of −1, it has 2 In at 2.23 Å, where Se had 2 In at 2.62 Å and 1 Te at 2.84 Å (of which 1 Te is now 3.13 Å away), and lies 0.9 Å off the site, and one Te atom has moved 0.9 Å off its site."]}, "run_times": {"this_property": ["Our DFT code, r²SCAN single point, 2 runs (7 atoms): 5 s (45 k-points) and 33 s (192 k-points) on 4 vCPUs (Intel Xeon Platinum 8488C).", "Our DFT code, r²SCAN single point with band energies, 5 runs (7 atoms): from 5 s (45 k-points, bands at 43 k-points) to 15 s (45 k-points, bands at 57 k-points) on 4 vCPUs, summing to 53 s.", "Our DFT code, HSE06 single point with band energies (7 atoms, 45 k-points, bands at 7 k-points): 72 s on 16 vCPUs (Intel Xeon).", "Our DFT code, r²SCAN DFPT Γ-point phonons, permittivity and Born charges with their ground state (7 atoms, 72 k-points, 6×6×6 k-mesh for the density and further k-points of its own for the field's response): 3.3 min on 4 vCPUs (Intel Xeon Platinum 8375C).", "pydefect, finite-size charge corrections, 19 runs: 2 to 3 s each on 4 vCPUs (AMD EPYC), summing to 50 s.", "Its runs, timed or not, include those on the perfect crystal, and the semilocal search for the defect's structures."]}}